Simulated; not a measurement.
{"defect": "O in place of N", "place": "1.1 Å inside the electrode from interface 1", "stack": "amorphous HfO₂ between TiN(111) electrodes with 5.2 more O per nm²", "series": ["The electrode's outermost N site at interface 1, in a stack of amorphous HfO₂ between TiN(111) electrodes with 5.2 more O per nm², by what takes it", "O in place of N, in a stack of amorphous HfO₂ between TiN(111) electrodes with 5.2 more O per nm², by its depth"], "model": "The clean cell has 276 atoms and an area of 116 Å², with sides of 10.8 and 10.8 Å. It repeats the electrode and the oxide with no vacuum, so it's a shorted capacitor with two interfaces, whose outer planes of metal are 18.9 Å apart. The electrode is 7 atomic planes of rock-salt TiN(111), ending in Ti. It has r²SCAN's lattice. The oxide has 6 O atoms beyond its formula for each interface. So thin a glass lies partly in layers along the electrodes. The Ti-ended electrode has taken more than the further oxygen, and has left three or four neutral O vacancies through the film, so this oxide is reduced, and most of its inner sites lie near one. The learned potential PET-MAD melted the oxide and cooled it over 19 ps to its bulk's density, with springs that kept the electrode whole and the layers from mixing. r²SCAN took one such stack, tried 56 local disturbances on it (none of the last round lowered it by over 0.06 eV), and relaxed its atoms and period. It is one model, and a real interface has many structures. A barrier comes from a straight line through the oxide's inner potentials, extended towards the metal, though in a glass they can bend. ", "method": "Plane-wave PAW DFT, with waves that fade out about a cutoff of 510 eV and end at 561, a shifted 2×2×1 k-mesh and 0.2 eV of Gaussian smearing, extrapolated to none. The meta-GGA r²SCAN relaxed all the atoms. The screened hybrid HSE06, the meta-GGA LAK and the GGA PBEsol are single points on its structures. Each functional's last run had a search for lower electronic states, and a free spin unless a note says otherwise. A hybrid gives the oxide the widest gap of these, and is the least suited to the metal. The learned potential PET-MAD relaxed 11 starts at this site. r²SCAN relaxed 1 of the resulting forms. Before r²SCAN's lowest form was chosen, another learned potential relaxed 64 distortions of the best so far, which gave no new form to try. The lattice is the clean stack's. Every formation energy includes r²SCAN's step to a 4×4×1 mesh, which is −0.06 eV. The oxide's band edges are its bulk's in the same functional, lined up by the potential at its inner atoms. A glass's lie in the tails of its bands. The cell is neutral, so any charge on the defect comes from the electrodes, whose Fermi level sets it. Every value is for this cell's 8.6 × 10¹³ defects per cm², with no correction to a lone defect. Inside the oxide that density favours smaller charges, lowers a positive defect's levels and raises a negative one's. No value has vibrations or temperature.", "known_errors": "Against 10 measured barriers for electrons, in stacks with stoichiometric interfaces, HSE06 was 1.34 eV off on average (42% of their size), mostly too low. That failed our check, as it did no better between like cases than predicting no change. Against 8 measured barriers for electrons, in stacks with oxidised interfaces, HSE06 was 0.80 eV off on average (25% of their size), mostly too low. That failed our check, as it did no better between like cases than predicting no change. A defect's shift of the barrier had the measured sign in 9 of 9 cases in HSE06, as a median over sites, though 7 of those medians were under 0.1 eV. No formation energy or size of a shift was checked. Where this model's barriers differ from a real gate's, a defect inside the oxide can take another charge there, and its energy differs by about its charge times that. In r²SCAN, doubling the cell's area (at one k-point) lowered the formation energies of charged defects inside the oxide by 0.07 to 0.21 eV in HfO₂ (four cases, averaging 3.5% of their mean size) and by 0.4 to 0.5 eV in SiO₂ (three, 23%). It moved two in amorphous Al₂O₃ by −0.1 and +0.7 eV, the second of which had rebuilt the small cell's glass, and two at an interface by up to 0.06 eV. A harder search, from other random starts, agreed within 0.02 eV in 22 of 23 sampled cases, and lowered one O vacancy in a glass by 1.4 eV (23%). Both used only PET-MAD. Further starts from another learned potential lowered 5 of 50 cases by over 0.1 eV, by a median of 0.4 eV (19%) and up to 4.8, and the method says whether this case had those. No search annealed, so a lower form can still be missed, above all in a glass.", "notes": ["In r²SCAN and PBEsol the oxide's inner atoms hold a little charge at the Fermi level, in the tails of the electrode's states or in states of their own.", "The clean oxide has filled states of its own in its gap, 0.7 and 1.3 eV under the Fermi level in r²SCAN.", "With a free spin HSE06 makes a false magnet of this electrode (0.12 μB on its average atom), so its values here have no spin."], "conventions": "A formation energy exchanges atoms with O₂ molecules and N₂ molecules. Edges and peaks count from the Fermi level, and the near atoms' places from the defect, with z rising through the oxide from interface 1 to 2. The barrier runs from the Fermi level to the oxide's conduction edge. The bands' shift fades towards a far electrode because the two are shorted. The barrier's shift follows that of the bands back to the nearer interface, and a positive one raises the electrode's effective work function.", "the_site_in_the_clean_stack_in_r²SCAN": [{"atom": "N79", "bonds_angstrom": ["Ti 2.04", "Ti 2.05", "Ti 2.06", "Ti 2.08", "Ti 2.08", "Ti 2.10"], "bader_charge": -1.89}], "formation_energy_eV": {"HSE06": -1.17, "LAK": -1.3, "r²SCAN": -1.26, "PBEsol": -1.17}, "electron_barrier_of_the_clean_interface_eV": {"HSE06": 0.58, "LAK": 0.39, "r²SCAN": 0.41, "PBEsol": 0.34}, "shift_of_that_barrier_eV": {"HSE06": 0.01, "LAK": 0.01, "r²SCAN": 0.01, "PBEsol": 0.01}, "agreement_of_the_functionals": {"formation_energy": "the same sign in all, with a spread of 0.13 eV, or 11% of its mean size", "shift_of_the_barrier": "within 0.02 eV of zero in all, with a spread of 0.00 eV"}, "relaxed_structure": {"r²SCAN": {"bonds_angstrom": {"O277": {"Ti95": 2.08, "Ti92": 2.1, "Ti96": 2.13, "Ti63": 2.17, "Ti66": 2.17, "Ti62": 2.2}}, "largest_move_of_a_host_atom_angstrom": {"within 5 Å": 0.09, "beyond": 0.06}, "near_atoms_angstrom": {"O277": [0.0, 0.0, 0.0], "Ti95": [0.38, -1.75, 1.05], "Ti92": [-1.68, 0.54, 1.15], "Ti96": [1.22, 1.28, 1.19], "Ti63": [-0.46, 1.75, -1.2], "Ti66": [1.72, -0.51, -1.23], "Ti62": [-1.33, -1.28, -1.2], "N83": [2.85, 0.68, 0.01], "N82": [2.04, -2.15, -0.05], "N51": [1.22, 1.19, -2.44], "N47": [-1.67, 0.47, -2.42], "N80": [0.79, 2.88, 0.01], "N50": [0.39, -1.68, -2.45], "N90": [-2.91, -0.72, 0.04], "O269": [-1.13, -1.08, 2.56], "N76": [-2.09, 2.16, -0.02], "O177": [1.67, -0.5, 2.45]}}}, "electrons": {"HSE06": {"oxide_edges_nearest_the_defect_in_the_clean_stack_eV": {"valence": -4.97, "conduction": 0.58}, "bader_charges": {"O277": -1.52, "Ti95": 1.69, "Ti92": 1.76, "Ti96": 1.7, "Ti63": 1.86, "Ti66": 1.87, "Ti62": 1.84}, "their_changes_from_the_clean_stack": {"Ti95": -0.03, "Ti92": -0.03, "Ti96": -0.06, "Ti63": 0.0, "Ti66": 0.0, "Ti62": -0.01}, "shift_of_the_oxide's_bands_eV_by_distance_from_that_interface": {"4 Å": -0.01, "7 Å": 0.0, "9 Å": -0.01, "12 Å": -0.01, "15 Å": -0.01}}, "LAK": {"oxide_edges_nearest_the_defect_in_the_clean_stack_eV": {"valence": -4.19, "conduction": 0.39}, "bader_charges": {"O277": -1.5, "Ti95": 1.71, "Ti92": 1.77, "Ti96": 1.72, "Ti63": 1.88, "Ti66": 1.89, "Ti62": 1.86}, "their_changes_from_the_clean_stack": {"Ti95": -0.04, "Ti92": -0.04, "Ti96": -0.06, "Ti63": -0.01, "Ti66": 0.0, "Ti62": -0.01}, "spin_on_the_near_atoms_muB": 0.0, "shift_of_the_oxide's_bands_eV_by_distance_from_that_interface": {"4 Å": -0.01, "7 Å": 0.0, "9 Å": 0.0, "12 Å": -0.01, "15 Å": -0.01}}, "r²SCAN": {"oxide_edges_nearest_the_defect_in_the_clean_stack_eV": {"valence": -4.04, "conduction": 0.41}, "bader_charges": {"O277": -1.49, "Ti95": 1.66, "Ti92": 1.73, "Ti96": 1.67, "Ti63": 1.82, "Ti66": 1.82, "Ti62": 1.79}, "their_changes_from_the_clean_stack": {"Ti95": -0.03, "Ti92": -0.03, "Ti96": -0.05, "Ti63": 0.0, "Ti66": 0.0, "Ti62": -0.01}, "spin_on_the_near_atoms_muB": 0.0, "shift_of_the_oxide's_bands_eV_by_distance_from_that_interface": {"4 Å": -0.01, "7 Å": 0.0, "9 Å": 0.0, "12 Å": -0.01, "15 Å": -0.01}}, "PBEsol": {"oxide_edges_nearest_the_defect_in_the_clean_stack_eV": {"valence": -3.56, "conduction": 0.34}, "bader_charges": {"O277": -1.43, "Ti95": 1.58, "Ti92": 1.64, "Ti96": 1.6, "Ti63": 1.72, "Ti66": 1.73, "Ti62": 1.7}, "their_changes_from_the_clean_stack": {"Ti95": -0.02, "Ti92": -0.02, "Ti96": -0.04, "Ti63": 0.0, "Ti66": 0.0, "Ti62": -0.01}, "spin_on_the_near_atoms_muB": 0.0, "shift_of_the_oxide's_bands_eV_by_distance_from_that_interface": {"4 Å": 0.0, "7 Å": 0.0, "9 Å": 0.0, "12 Å": -0.01, "15 Å": -0.01}}}, "run_times": ["search of the defect's forms with the learned potential PET-MAD (276 atoms): 154 s on 16 vCPUs (AMD EPYC).", "relaxation with r²SCAN, 2 runs (276 atoms): 134 to 344 s each on 16 vCPUs (AMD EPYC).", "single point with r²SCAN, 4 runs (276 atoms): 274 to 1,199 s each on 32 vCPUs (AMD EPYC).", "relaxations with a learned potential, and not DFT (276 atoms): 13 s on one shared H100.", "single point with HSE06, 3 runs (276 atoms): 82 to 1,919 s each on one H200.", "single point with LAK, 2 runs (276 atoms): 884 to 1,339 s each on 32 vCPUs (AMD EPYC).", "single point with PBEsol, 2 runs (276 atoms): 412 to 700 s each on 32 vCPUs (AMD EPYC)."]}